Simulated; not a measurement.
{"formula": "Mg2GaGe", "space_group": "Amm2", "property": "electric field gradients and quadrupole couplings", "method": {"name": "r²SCAN", "program": "dft", "known_error": "In our tests on 74 crystals, 83 quadrupole couplings of various elements lay typically 10% from the measured ones, and within 25% four times in five, though small ones can be far off."}, "notes": ["The gradients are for atoms at rest. Vzz is the tensor's principal value of largest size. A coupling is the size of eQVzz/h, for the isotope's tabulated quadrupole moment Q (Stone, IAEA, INDC(NDS)-0833, 2021). A site's number counts its element's sites in the structure's order."], "caution": "Some of these results are doubtful; see the notes after them.", "structure": {"cell": {"a": 3.981, "b": 4.135, "c": 9.574}, "sites": [["Mg", "2a", 0, 0, 0], ["Mg", "2b", 0.5, 0, 0.2707], ["Ga", "2a", 0, 0, 0.7183], ["Ge", "2b", 0.5, 0, 0.554]], "relaxed_in": "r²SCAN", "starting_structure": "a guess, made by putting other elements into a structure that a learned potential had relaxed, and scaling its cell"}, "values": {"sites": {"Mg1": {"Vzz_1e21_V_per_m2": -0.92, "asymmetry": 0.23, "isotope": "25Mg", "quadrupole_coupling_size_MHz": 4.41, "highest_NQR_line_MHz": 1.31}, "Mg2": {"Vzz_1e21_V_per_m2": -0.62, "asymmetry": 0.83, "isotope": "25Mg", "quadrupole_coupling_size_MHz": 2.97, "highest_NQR_line_MHz": 0.806}, "Ga": {"Vzz_1e21_V_per_m2": -3.07, "asymmetry": 0.25, "Vzz_axis": "along c (towards a neighbouring Mg)", "isotope": "69Ga", "quadrupole_coupling_size_MHz": 12.7, "highest_NQR_line_MHz": 6.41}, "Ge": {"Vzz_1e21_V_per_m2": 1.7, "asymmetry": 0.2, "isotope": "73Ge", "quadrupole_coupling_size_MHz": 8.08, "highest_NQR_line_MHz": 1.34}}}, "ground_state": {"method": "r²SCAN", "program": "dft", "energy_above_hull_meV_per_atom": 72, "magnetic_order": "none"}, "notes_on_the_results": {"notes": ["By Löwdin's projections, Ga's p orbital along the axis of Vzz holds 1.06 electrons, and the two across it 0.98 each on average. These counts move charge from anions to cations, so they compare only between sites with like neighbours, and to about 0.03 electron. In our tests an imbalance of under 0.2 electron followed the gradient poorly.", "At Mg1, Mg2 and Ge, a coarser mesh of k-points may change the gradient by up to a quarter, or by 0.04 × 10²¹ V/m² where it is small.", "Where the asymmetry is near 1, Vzz's sign and axis say little."]}, "run_times": {"this_property": ["r²SCAN single point with electric field gradients, 2 runs (4 atoms): 15 s (5,040 k-points) and 33 s (12,800 k-points) on 16 vCPUs (AMD EPYC).", "r²SCAN single point (4 atoms, 2,646 k-points): 49 s on 4 vCPUs (AMD EPYC).", "Together these used 16 vCPU-minutes."]}}